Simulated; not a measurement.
{"formula": "NaP", "space_group": "P2_12_12_1", "property": "point defect", "of": {"defect": "S on P's site", "site": ["P", "4a", 0.1543, 0.1798, 0.1166]}, "method": {"name": "r²SCAN supercell at one k-point, searched from several starting structures in PBEsol, corrected for its size, and set against HSE06's band edges", "program": "VASP 6.6.1, with our DFT code for the band edges and the permittivity, and pydefect 0.10.1 for the correction"}, "notes": ["Charges from +1 to −1 were calculated, in a supercell of 64 atoms whose images lie 11.7 Å apart. There, at one mean-value k-point, away from Γ, VASP relaxed twelve defect structures with PBEsol, and then, with r²SCAN, the best at each charge that the defect held. A relaxation stops, often at its first step in the second functional, once it is predicted to gain under 4 meV more in the first or 8 meV in the second, and that gain is counted. One that runs out of steps may have up to 50 meV left. The size correction (after Kumagai and Oba) uses a static permittivity of 10.4 to 14.3 by axis. Of two sites it is on the one that is lowest at a charge of +1, by 0.03 eV in PBEsol. Its other charges were started only there, and on another site its levels may differ.", "Only the nearest neighbours are listed, so longer bonds may be left out.", "The remaining notes are on the crystal's structure and ground state.", "The gap in r²SCAN is typically 20 to 30% too narrow, by our tests."], "caution": "Some of these results are doubtful; see the notes after them.", "values": {"host_band_gap_eV": 1.55, "stable_charges": [1, 0, -1], "transition_levels": [{"charges": "+1/0", "above_valence_band_eV": 0.64, "below_conduction_band_eV": 0.91}, {"charges": "0/-1", "above_valence_band_eV": 1.02, "below_conduction_band_eV": 0.53}], "formation_energy_with_fermi_level_at_valence_band_top_eV": {"+1": 1.31, "0": 1.95, "-1": 2.97}, "formation_energy_with_fermi_level_in_mid_gap_eV": 1.95, "growth_for_these_energies": {"favours_the_defect": "most", "chemical_potentials_from_elements_at_0_K_eV": {"S": -2.28, "P": -0.25}, "in_equilibrium_with": ["solid Na₃P₇ (structure by analogy)", "solid Na₂S from the Materials Project"]}, "unpaired_electrons": {"+1": 0, "0": 1, "-1": 0}, "capture_of_a_carrier": {"charge_before": 1, "captures": "electron", "zero_phonon_line_eV": 0.91, "relaxation_energy_eV": 0.94, "mean_phonon_energy_meV": 18, "huang_rhys_factor": 53.3, "classical_barrier_to_nonradiative_capture_eV": 0.0, "emission_peak_if_radiative_eV": null, "emission_width_at_300_K_eV": null}}, "structure": {"cell": {"a": 5.605, "b": 6.02, "c": 10.084}, "sites": [["Na", "4a", 0.1149, 0.1125, 0.4185], ["Na", "4a", 0.1557, 0.3349, 0.7843], ["P", "4a", 0.1121, 0.5566, 0.5338], ["P", "4a", 0.1543, 0.1798, 0.1166]], "relaxed_in": "r²SCAN", "starting_structure": "a measured one from the Crystallography Open Database"}, "ground_state": {"method": "r²SCAN", "program": "our DFT code", "energy_above_hull_meV_per_atom": 0, "magnetic_order": "none"}, "notes_on_the_results": {"notes": ["Aligned by the mean electrostatic potential, HSE06's valence-band top lies 0.28 eV below r²SCAN's, and its conduction-band bottom 0.07 eV above r²SCAN's, whose gap is 1.20 eV with the supercell's settings. Unless it is said below, a deep level stays put while those edges move, so its depth changes by that edge's shift.", "At a charge of +1, it has 2 P at 2.22 to 2.25 Å, where P had 2 P at 2.22 to 2.25 Å. At a charge of 0, with one unpaired electron and 47% of the atoms' spin on one P, it has 1 P at 2.18 Å, where P had 2 P at 2.22 to 2.25 Å (of which 1 P is now 3.22 Å away), and lies 0.6 Å off the site. At a charge of −1, it has 1 P at 2.20 Å and 1 Na at 2.65 Å, where P had 2 P at 2.22 to 2.25 Å (of which 1 P is now 3.57 Å away), and lies 0.9 Å off the site.", "At a charge of +1 the defect can capture an electron from the conduction-band bottom, which frees 0.91 eV. The atoms then move, by 5.5 amu^½ Å in mass-weighted distance, and give 0.94 eV to phonons, which is more than that, so it gives off no light. Of that relaxation, 0.11 eV is the correction for the cell's size, mostly for the ions' polarisation beyond it. The motion and its forces are only those within the cell. By the forces that set off that motion, the phonons' mean energy is 18 meV, and so the Huang–Rhys factor is 53. The two states' parabolas cross 0.00 eV up, which is the classical barrier to capture without light. Any error in HSE06's gap passes into these energies. Stiff modes rule the phonons' mean energy, so the Huang–Rhys factor is a lower bound. In our tests in GaN, this method's emission peaks were 0.15 to 0.9 eV too low.", "Another form of this crystal is 4 meV per atom lower, so this one may be unstable to a distortion that this supercell can't hold."], "on_the_method": {"known_error": "Twenty donors' levels were 0.15 eV from measured ones on average, but the seven deeper than 0.1 eV were 0.4 off and the worst 1.4; formation energies were 0.5 eV off for Schottky and Frenkel pairs, nearly all in halides, and a like calculation of neutral oxygen vacancies was 0.8 eV off."}}, "run_times": {"this_property": ["Our DFT code, r²SCAN single point (16 atoms, 36 k-points): 12 s on 4 vCPUs (AMD EPYC).", "Our DFT code, HSE06 single point (16 atoms, 75 k-points): 2.2 min on 16 vCPUs (AMD EPYC).", "Our DFT code, r²SCAN single point with band energies (16 atoms, 75 k-points, bands at 4 k-points): 16 s on 4 vCPUs (AMD EPYC).", "Our DFT code, r²SCAN DFPT Γ-point phonons, permittivity and Born charges with their ground state (16 atoms, 64 k-points, further k-points of its own for the field's response): 80 s on 16 vCPUs (AMD EPYC).", "pydefect, finite-size charge corrections, 12 runs: 2 to 4 s each on 4 vCPUs (AMD EPYC), summing to 31 s.", "Its runs, timed or not, include those on the perfect crystal, and any on an element, but not those behind its hull of competing phases."]}}